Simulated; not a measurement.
{"formula": "YCdInCl6", "space_group": "P-31c", "property": "spin–orbit splittings at the band edges", "method": {"name": "r²SCAN with spin–orbit coupling", "program": "dft", "known_error": "In our tests on 11 semiconductors with no atom heavier than tellurium, r²SCAN's split-off energies were typically 5% under the measured ones (in Carrier and Wei, arXiv:cond-mat/0403409), while its gaps are usually too narrow, and its spin splittings have had only one test against measurement (Sakano et al., arXiv:1205.3005)."}, "notes": ["The bands, and so the gap, were made self-consistent with spin–orbit coupling, with no atom moved.", "The crystal has an inversion, which with time reversal keeps every level twofold, so no band's spins are split.", "The remaining notes are on the crystal's structure and ground state.", "The gap of a halide in r²SCAN+rVV10 is typically 25 to 35% too narrow, by our tests."], "structure": {"cell": {"a": 6.863, "c": 13.23}, "sites": [["Y", "2c", "1/3", "2/3", 0.25], ["Cd", "2d", "2/3", "1/3", 0.25], ["In", "2b", 0, 0, 0], ["Cl", "12i", -0.0012, 0.3739, 0.1354]], "relaxed_in": "r²SCAN+rVV10", "starting_structure": "a calculated one from the Alexandria database"}, "values": {"r²SCAN_gap_without_the_coupling_eV": 3.16, "r²SCAN_gap_with_the_coupling_eV": 3.15, "valence_top_at": "Γ", "conduction_bottom_at": "Γ", "valence_spin_splitting_meV": 0, "valence_spin_splitting_coefficient_α_eV_Å": 0, "conduction_spin_splitting_meV": 0, "conduction_spin_splitting_coefficient_α_eV_Å": 0}, "ground_state": {"method": "r²SCAN+rVV10", "program": "dft", "energy_above_hull_meV_per_atom": 37, "magnetic_order": "none"}, "notes_on_the_results": {"notes": ["Without the coupling, neither edge is a threefold level that lies clear of the other bands, so no split-off energy is given."]}, "run_times": {"this_property": ["r²SCAN single point, 2 runs (18 atoms): 18 s (32 k-points) and 21 s (75 k-points) on 4 vCPUs (Intel Xeon).", "r²SCAN single point with band energies (18 atoms, 32 k-points, bands at 24 k-points): 9 s on 16 vCPUs (Intel Xeon).", "r²SCAN single point with band energies (18 atoms, 32 k-points, bands at 9 k-points): 20 s on 4 vCPUs (Intel Xeon).", "r²SCAN+SOC single point with band energies (18 atoms, 32 k-points, with a search for the band edges over many further k-points): 21 s on 16 vCPUs (Intel Xeon).", "Together these used 12 vCPU-minutes."]}}